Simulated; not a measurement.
{"formula": "C6H4Cl2CuN2", "space_group": "P2_1/c", "property": "band gap", "method": {"name": "HSE06, without phonons or spin–orbit coupling", "program": "dft", "known_error": "In our tests on 44 magnetic insulators of 3d metals, HSE06 missed the measured gap, mostly an edge of absorption, by 0.7 eV on average, and was usually too wide."}, "notes": ["The least direct gap is taken within one spin.", "Excitations within a partly filled d shell can absorb light far below this gap.", "Coordinates of k are in the reciprocal axes of the conventional cell.", "The remaining notes are on the crystal's structure and ground state.", "r²SCAN binds monovalent Cu in halides too weakly against divalent Cu and the metal, by 0.3 to 0.5 eV for each Cu atom in our tests against measurement. So it makes the real CuCl, CuBr and CuI unstable, and halides with less Cu too stable.", "r²SCAN+rVV10 can choose the wrong magnetic order, or give one to a crystal that really has none."], "caution": "The crystal's structure or ground state is in some doubt; see the notes after the results.", "values": {"band_gap_eV": 3.0, "gap_type": "between opposite spins", "valence_top_at": "zone-boundary point k = (0, 0, 0.5)", "conduction_bottom_at": "zone-boundary point k = (0.5, 0, −0.5)", "least_direct_gap_eV": 3.22, "least_direct_gap_at": "Γ", "sizes_of_the_largest_moments_within_atomic_spheres_μB": {"Cu": 0.68, "Cl": 0.12}}, "structure": {"cell": {"a": 3.722, "b": 26.957, "c": 8.213, "beta": 108.43}, "sites": [["Cu", "4e", 0.1896, 0.0579, 0.0422], ["C", "4e", 0.2109, 0.6927, 0.8222], ["C", "4e", 0.2858, 0.1492, 0.2377], ["C", "4e", 0.2736, 0.6105, 0.9555], ["C", "4e", 0.3539, 0.6612, 0.968], ["C", "4e", 0.4212, 0.181, 0.376], ["C", "4e", 0.4268, 0.5814, 0.0993], ["N", "4e", 0.1001, 0.7185, 0.7046], ["N", "4e", 0.3588, 0.1004, 0.2505], ["H", "4e", 0.1149, 0.1627, 0.1131], ["H", "4e", 0.0982, 0.5942, 0.837], ["H", "4e", 0.3519, 0.22, 0.3622], ["H", "4e", 0.3775, 0.5418, 0.0959], ["Cl", "4e", 0.0482, 0.0018, 0.8166], ["Cl", "4e", 0.4614, 0.6045, 0.581]], "relaxed_in": "r²SCAN+rVV10", "starting_structure": "a measured one from the Crystallography Open Database"}, "ground_state": {"method": "r²SCAN+rVV10", "program": "dft", "energy_above_hull_meV_per_atom": 283, "band_gap_eV": 1.03, "magnetic_order": "ferromagnetic", "kind_of_order_is_decided_in_this_method": false}, "notes_on_the_results": {"notes": ["The valence top is in the majority spin, and the conduction bottom in the other.", "The remaining notes are on the crystal's structure and ground state.", "The magnetic order is undecided, since the lowest states are too close to rank with confidence.", "The gap depends on the order: in r²SCAN+rVV10 and on the same k-points, another state, with opposed spins and no net moment, has a gap that is 0.23 eV wider."]}, "run_times": {"this_property": ["HSE06 single point with band energies (60 atoms, 15 k-points, bands at 7 k-points, spin-polarised): 82 s on 32 vCPUs (AMD EPYC)."]}}